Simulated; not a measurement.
{"formula": "NaCoZr2F11", "space_group": "C2/m", "property": "Raman spectrum", "method": {"name": "harmonic modes at Γ, from force constants by displacements in r²SCAN+U", "program": "The DFT code, with our own scripts for the modes and their symmetries", "known_error": "In our tests on 11 magnets with a gap, ten of them with a U, half of 62 measured Raman lines were met within 1.2%, and nine in ten within 3.8%; none of those crystals had an imaginary mode at Γ."}, "notes": ["Only a few kinds of bond are examined in naming a mode's motion, so it may also stretch others.", "At third order the DFT code takes a magnet only in a GGA without a U, whose gap is usually far too narrow, and the response may then be several times too large.", "The magnetic order has less symmetry than the atoms, and the modes are averaged over its domains, so any splitting that it causes is left out.", "Scattering by magnons is left out.", "Wavevectors q are in the reciprocal axes of the conventional cell.", "The remaining notes are on the crystal's structure and ground state.", "In our tests on five chlorides and bromides, the gap in r²SCAN with a U was up to 1.5 eV too narrow. We have tested no fluoride, whose gap may be several eV too narrow.", "r²SCAN+U can choose the wrong magnetic order, or give one to a crystal that really has none."], "caution": "Some of these results are doubtful; see the notes after them.", "structure": {"cell": {"a": 9.134, "b": 6.704, "c": 7.792, "beta": 116.32}, "sites": [["Na", "2a", 0, 0, 0], ["Co", "2c", 0, 0, 0.5], ["Zr", "4i", 0.4943, 0, 0.7646], ["F", "2d", 0, 0.5, 0.5], ["F", "4g", 0, 0.328, 0], ["F", "4i", 0.2467, 0, 0.6502], ["F", "4i", 0.2672, 0, 0.1078], ["F", "8j", 0.0167, 0.2039, 0.3109]], "relaxed_in": "r²SCAN+U (U = 2.3 eV on Co)", "starting_structure": "a measured one from the Crystallography Open Database"}, "values": {"lines_allowed_by_symmetry": 18, "strongest_line_cm-1": null, "strongest_line_percent_of_area": null, "strongest_line_efficiency_1e-9_per_cm_per_sr": null, "total_efficiency_1e-9_per_cm_per_sr": null, "lines": [{"frequency_cm-1": 17, "symmetry": "Bg", "kinetic_energy_and_motion": "F 100%"}, {"frequency_cm-1": 79, "symmetry": "Ag", "kinetic_energy_and_motion": "F 86%"}, {"frequency_cm-1": 82, "symmetry": "Bg", "kinetic_energy_and_motion": "F 97%"}, {"frequency_cm-1": 134, "symmetry": "Bg", "kinetic_energy_and_motion": "F 77%, Zr 23%"}, {"frequency_cm-1": 139, "symmetry": "Ag", "kinetic_energy_and_motion": "F 95%"}, {"frequency_cm-1": 175, "symmetry": "Ag", "kinetic_energy_and_motion": "F 66%, Zr 34%"}, {"frequency_cm-1": 182, "symmetry": "Bg", "kinetic_energy_and_motion": "F 71%, Zr 29%"}, {"frequency_cm-1": 217, "symmetry": "Ag", "kinetic_energy_and_motion": "F 74%, Zr 26%"}, {"frequency_cm-1": 228, "symmetry": "Bg", "kinetic_energy_and_motion": "F 80%, Zr 20%"}, {"frequency_cm-1": 248, "symmetry": "Bg", "kinetic_energy_and_motion": "F 97%"}, {"frequency_cm-1": 269, "symmetry": "Ag", "kinetic_energy_and_motion": "F 78%, Zr 22%"}, {"frequency_cm-1": 333, "symmetry": "Ag", "kinetic_energy_and_motion": "Zr 67%, F 33%"}, {"frequency_cm-1": 379, "symmetry": "Bg", "kinetic_energy_and_motion": "F 87%; stretches Zr–F"}, {"frequency_cm-1": 434, "symmetry": "Bg", "kinetic_energy_and_motion": "F 90%; stretches Zr–F"}, {"frequency_cm-1": 445, "symmetry": "Ag", "kinetic_energy_and_motion": "F 94%; stretches Zr–F and Co–F"}, {"frequency_cm-1": 520, "symmetry": "Ag", "kinetic_energy_and_motion": "F 94%; stretches Zr–F"}, {"frequency_cm-1": 583, "symmetry": "Ag", "kinetic_energy_and_motion": "F 82%, Zr 18%; stretches Zr–F"}, {"frequency_cm-1": 608, "symmetry": "Ag", "kinetic_energy_and_motion": "F 98%; stretches Zr–F"}], "optical_modes_by_where_symmetry_allows_them": {"Raman": "10Ag + 8Bg", "infrared": "9Au + 15Bu"}}, "ground_state": {"method": "r²SCAN+U", "program": "dft", "energy_above_hull_meV_per_atom": 6, "magnetic_order": "antiferromagnetic", "kind_of_order_is_decided_in_this_method": false}, "notes_on_the_results": {"notes": ["The run for the Raman lines' strengths gave no result.", "An imaginary frequency means that in r²SCAN+U the crystal would distort along that vibration. Moving the atoms along the vibration at 60i cm⁻¹ would lower the space group to Cm.", "An imaginary mode, Bu at 60i cm⁻¹, isn't Raman-active, and so isn't among the lines.", "Its harmonic spectrum, by frozen waves, has a mode of 66i cm⁻¹ at q = (1/2, 1/2, 1/2), so the crystal may distort at 0 K, and all of this is for the undistorted structure.", "The remaining notes are on the crystal's structure and ground state.", "The magnetic order is undecided, since the lowest states are too close to rank with confidence.", "The gap depends on the order: in r²SCAN+U and on the same k-points, another state, with a net moment of 3.0 μB per formula unit, has a gap that is 0.06 eV narrower."]}, "run_times": {"this_property": ["r²SCAN+U finite-difference Γ-point phonons with their ground state (30 atoms, 24 k-points, spin-polarised): 3.3 h on 16 vCPUs (AMD EPYC).", "PBEsol single point (30 atoms, 24 k-points, spin-polarised): 13 s on 16 vCPUs (Intel Xeon).", "PBEsol DFPT Raman tensors and χ⁽²⁾ with their ground state (30 atoms, 36 k-points, 4×4×4 k-mesh for the field's response in a reduced basis, spin-polarised): 65 min on 16 vCPUs (Intel Xeon).", "Together these used 71 vCPU-hours."]}}